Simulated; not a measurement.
{"formula": "C4H2Ag2O4", "space_group": "P2_1/c", "property": "spin–orbit splittings at the band edges", "method": {"name": "r²SCAN with spin–orbit coupling", "program": "dft", "known_error": "In our tests on 11 semiconductors with no atom heavier than tellurium, r²SCAN's split-off energies were typically 5% under the measured ones (in Carrier and Wei, arXiv:cond-mat/0403409), while its gaps are usually too narrow, and its spin splittings have had only one test against measurement (Sakano et al., arXiv:1205.3005)."}, "notes": ["The bands, and so the gap, were made self-consistent with spin–orbit coupling, with no atom moved.", "The crystal has an inversion, which with time reversal keeps every level twofold, so no band's spins are split.", "Coordinates of k are in the reciprocal axes of the conventional cell.", "The remaining notes are on the crystal's structure and ground state.", "r²SCAN+rVV10 puts Cu's and Ag's filled d levels too high, so such a compound's gap is typically 0.8 to 1.5 eV too narrow, and can close."], "structure": {"cell": {"a": 5.207, "b": 9.065, "c": 11.188, "beta": 103.1}, "sites": [["Ag", "4e", 0.015, 0.1718, 0.4932], ["Ag", "4e", 0.426, 0.1316, 0.1096], ["H", "4e", 0.0238, 0.6864, 0.3004], ["H", "4e", 0.3888, 0.1973, 0.3496], ["C", "4e", 0.0121, 0.0455, 0.8561], ["C", "4e", 0.0988, 0.0881, 0.2155], ["C", "4e", 0.326, 0.0924, 0.3047], ["C", "4e", 0.4863, 0.5375, 0.8605], ["O", "4e", 0.1386, 0.6528, 0.6386], ["O", "4e", 0.2518, 0.0379, 0.9129], ["O", "4e", 0.2682, 0.0302, 0.6337], ["O", "4e", 0.3732, 0.6403, 0.904]], "relaxed_in": "r²SCAN+rVV10", "starting_structure": "a measured one from the Crystallography Open Database"}, "values": {"r²SCAN_gap_without_the_coupling_eV": 1.98, "r²SCAN_gap_with_the_coupling_eV": 1.96, "valence_top_at": "near k = (0.38, 0, −0.12)", "conduction_bottom_at": "near k = (0.17, 0, −0.11)", "valence_spin_splitting_meV": 0, "valence_spin_splitting_coefficient_α_eV_Å": 0, "conduction_spin_splitting_meV": 0, "conduction_spin_splitting_coefficient_α_eV_Å": 0}, "ground_state": {"method": "r²SCAN+rVV10", "program": "dft", "energy_above_hull_meV_per_atom": 265, "magnetic_order": "none"}, "notes_on_the_results": {"notes": ["Without the coupling, neither edge is a threefold level that lies clear of the other bands, so no split-off energy is given."]}, "run_times": {"this_property": ["r²SCAN single point, 2 runs (48 atoms): 9 s (20 k-points) and 19 s (72 k-points) on 16 vCPUs (AMD EPYC).", "r²SCAN single point with band energies, 3 runs (48 atoms, 20 k-points): from 13 s (bands at 20 k-points) to 33 s (bands at 75 k-points) on 16 vCPUs (AMD EPYC), summing to 61 s.", "r²SCAN+SOC single point with band energies (48 atoms, 20 k-points, with a search for the band edges over many further k-points): 34 s on 16 vCPUs (AMD EPYC).", "Together these used 33 vCPU-minutes."]}}